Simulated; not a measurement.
{"formula": "YPdAl", "space_group": "P-62m", "property": "phonon-limited electrical resistivity", "method": {"name": "Harmonic phonons and their coupling to the electrons by linear response in r²SCAN, without spin–orbit coupling, and then the Boltzmann equation, whose result our own script scales to the converged plasma energy", "program": "dft", "known_error": "In our tests it gave 0.35 to 1.6 times the measured resistivities of 37 compounds, and typically 0.85 times."}, "notes": ["The mesh of phonons stands for a supercell 12 Å wide. The electrons' smearing of 0.4 eV, with which the phonons were calculated, can hide a weak charge-density wave. For the sums over the Fermi surface, the phonons and their coupling were interpolated onto a much denser mesh.", "The resistivity that is given without an axis is the inverse of the conductivity's mean over directions, the mean free path is a mean too, and the plasma energy a root mean square.", "Spin fluctuations are left out, and if they are strong here they would add to the resistivity.", "In our tests on 20 superconductors, λ in r²SCAN was typically 1.5 times the value inferred from experiment.", "The remaining notes are on the crystal's structure and ground state.", "A real form can lie above another if it is made at high pressure or temperature. DFT can also misrank two forms, as r²SCAN puts rutile above anatase, and hcp Co above bcc."], "caution": "Some of these results are doubtful; see the notes after them.", "values": {"resistivity_300K_microohm_cm": 34, "resistivity_by_axis_300K_microohm_cm": {"a": 51, "c": 20}, "resistivity_rise_300K_percent_per_K": 0.36, "resistivity_77K_microohm_cm": 6.0, "resistivity_of_8nm_wire_along_best_of_three_axes_300K_microohm_cm": 24, "current_weighted_mean_free_path_300K_nm": 4.2, "drude_lifetime_300K_fs": 7.9, "electronic_thermal_conductivity_by_wiedemann_franz_300K_W_per_m_K": 21, "plasma_energy_eV": 4.3, "plasma_energy_by_axis_eV": {"a": 3.5, "c": 5.5}, "root_mean_square_fermi_speed_1e6_m_per_s": 0.45, "states_of_both_spins_at_fermi_level_per_eV_per_atom": 0.68, "electron_phonon_coupling_lambda": 0.51, "transport_electron_phonon_coupling": 0.56, "phonon_energy_below_which_half_of_the_transport_coupling_lies_meV": 14, "phonon_energy_below_which_half_of_the_resistivity_at_77K_lies_meV": 11}, "structure": {"cell": {"a": 7.082, "c": 4.112}, "sites": [["Y", "3f", 0.4155, 0, 0], ["Pd", "1a", 0, 0, 0], ["Pd", "2d", "1/3", "2/3", 0.5], ["Al", "3g", 0.7661, 0, 0.5]], "relaxed_in": "r²SCAN", "starting_structure": "a calculated one from the Materials Project"}, "ground_state": {"method": "r²SCAN", "program": "dft", "energy_above_hull_meV_per_atom": 15, "magnetic_order": "none"}, "notes_on_the_results": {"notes": ["The values aren't for the structure given, but for the one to which it relaxes again in r²SCAN, where its volume is 0.1% larger and its cell's proportions change by 3%.", "In μΩ cm, the resistivity is 1207 times the transport coupling, λ_tr, over the square of the plasma energy in eV, times 0.96 for how fully 300 K excites the phonons, and times 0.95 for the rest: the current favours the states that scatter least, and the bands change within kT of the Fermi level. The rise with temperature and the value at 77 K are by Ziman's formula, which at 77 K lay 10 to 80% above the full Boltzmann equation in our tests.", "The wire is a square one along c, the best of three directions at right angles, whose walls scatter every electron diffusely. Wires in other directions may differ: in our two tests on cubic metals, they gave up to 7% more in NiAl, and about twice as much in ReO₃.", "The mean free path isn't scaled to the converged plasma energy, and its convergence with the mesh for the Fermi surface wasn't checked. With an eighth of the points on the mesh for the Fermi surface, the resistivity comes out within 1%, and the wire's differs by under 1%. The full mesh's density of states is within 3% of the converged one. The phonons' own mesh wasn't refined. At q = (0, 0, 0.5) and q = (0.5, 0, 0.5) in the reciprocal axes of the cell that is given, where a distortion would double the primitive cell, the phonons are merely interpolated, so an instability there could be missed.", "The remaining notes are on the crystal's structure and ground state.", "The crystal lies 15 meV per atom above another structure of this formula, one from the Materials Project in space group Pnma."]}, "run_times": {"this_property": ["r²SCAN single point, 2 runs (9 atoms): 7 s (96 k-points) and 17 s (588 k-points) on 4 vCPUs (AMD EPYC).", "r²SCAN relaxation (9 atoms, 243 k-points, 8 steps): 27 s on 4 vCPUs (AMD EPYC).", "r²SCAN DFPT electron–phonon coupling with its ground state, Boltzmann resistivity and Eliashberg equations (9 atoms, 324 k-points, 12-point q-mesh, 6,144-point fine k- and q-mesh): 7.6 min on 60 vCPUs (Intel Xeon).", "Together these used 7.6 vCPU-hours."]}}